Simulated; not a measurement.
{"formula": "Mn2Rh3Ir3", "space_group": "Pmmm", "property": "relaxed structure and formation energy", "method": {"name": "r²SCAN", "program": "dft", "known_error": "On magnetic metals in our tests, it missed measured formation enthalpies by 0.08 eV per atom and volumes by 2% on average. Its competing phases and elements may have used any of our builds. Put on one zero, their energies agreed within 0.13 meV per atom in nine of ten, but about one magnetic run in fifty ended in another state."}, "notes": ["A learned potential took the relaxation's first steps, and DFT finished it. No distortion of lower symmetry was looked for, except any that an order of spins or orbitals brings, so the crystal may be unstable against one.", "The values with spin–orbit coupling rest on a further run, with no atom moved and the spins started along c. All the others leave it out.", "The hull is built from a list of measured and predicted phases of these elements, in the same method. Most of those were relaxed by a learned potential and then loosely by DFT, which in a few left the potential's cell as it was.", "In our tests the cohesive energies of 22 transition metals missed by 0.4 eV per atom on average, and a compound carries its elements' errors in proportion.", "The states at the Fermi level are averaged over about 0.1 eV.", "A label such as Rh1 counts that element's sites, in the structure's order.", "The formation energy is relative to antiferromagnetic δ-Mn (lower in r²SCAN than its usual form), fcc Rh and fcc Ir.", "Our list of phases has no other structure of this formula, so none was compared.", "r²SCAN can give a metal moments that are too large, or that the real one lacks, and can choose the wrong order."], "structure": {"cell": {"a": 3.798, "b": 3.823, "c": 7.605}, "sites": [["Mn", "2q", 0, 0, 0.2499], ["Rh", "1e", 0, 0.5, 0], ["Rh", "2t", 0.5, 0.5, 0.2498], ["Ir", "1b", 0.5, 0, 0], ["Ir", "1d", 0.5, 0, 0.5], ["Ir", "1g", 0, 0.5, 0.5]], "relaxed_in": "r²SCAN", "before_relaxation": {"source": "a calculated one from the Alexandria database", "space_group": "Pmmm", "cell": {"a": 3.814, "b": 3.82, "c": 7.617}, "sites": [["Mn", "2q", 0, 0, 0.251], ["Rh", "1e", 0, 0.5, 0], ["Rh", "2t", 0.5, 0.5, 0.2498], ["Ir", "1b", 0.5, 0, 0], ["Ir", "1d", 0.5, 0, 0.5], ["Ir", "1g", 0, 0.5, 0.5]]}}, "values": {"formation_energy_eV_per_atom": -0.227, "energy_above_hull_meV_per_atom": 20, "cohesive_energy_eV_per_atom": 5.75, "band_gap_eV": 0.0, "states_at_fermi_level_per_eV_per_atom": 0.94, "unenhanced_sommerfeld_coefficient_mJ_per_K2_per_mol_of_atoms": 2.2, "density_g_per_cm3": 14.97, "volume_Å3_per_atom": 13.8, "magnetic_order": "antiferromagnetic", "kind_of_order_is_decided_in_this_method": true, "net_moment_μB_per_formula_unit": 0.0, "formation_energy_with_spin_orbit_eV_per_atom": -0.234, "band_gap_with_spin_orbit_eV": 0.0, "states_at_fermi_level_with_spin_orbit_per_eV_per_atom": 0.91, "dimensions_of_bonding": 3, "is_polar": false, "nearest_neighbours_Å": {"Mn–Ir": 2.69, "Rh–Ir": 2.69, "Rh–Rh": 2.69}, "neighbours": {"Mn": "6 Ir (4 at 2.69 and 2 at 2.70 Å) and 6 Rh (4 at 2.69 and 2 at 2.70 Å) [cuboctahedron]", "Rh1": "4 Rh at 2.69 Å, 4 Ir at 2.69 Å and 4 Mn at 2.70 Å [cuboctahedron]", "Rh2": "2 Rh at 2.69 Å, 6 Ir (2 at 2.69 and 4 at 2.70 Å) and 4 Mn at 2.69 Å [cuboctahedron]", "Ir1": "4 Mn at 2.69 Å and 8 Rh (4 at 2.69 and 4 at 2.70 Å) [cuboctahedron]", "Ir2": "4 Mn at 2.69 Å, 4 Ir at 2.69 Å and 4 Rh at 2.70 Å [cuboctahedron]", "Ir3": "4 Rh at 2.69 Å, 4 Ir at 2.69 Å and 4 Mn at 2.70 Å [cuboctahedron]"}, "shortest_distances_of_other_pairs_Å": {"Mn–Mn": 3.8}, "lowest_mixture_of_other_formulas": [{"formula": "MnIr", "space_group": "P4/mmm", "share_of_atoms": 0.472, "formation_energy_eV_per_atom": -0.471, "structure_is_by_analogy": true}, {"formula": "Rh2Ir", "space_group": "Immm", "share_of_atoms": 0.417, "formation_energy_eV_per_atom": -0.025, "structure_is_from": "Alexandria"}, {"formula": "MnRh7", "space_group": "Fm-3m", "share_of_atoms": 0.111, "formation_energy_eV_per_atom": -0.129, "structure_is_by_analogy": true}], "energy_above_that_mixture_meV_per_atom": 20}, "run_times": {"relaxation_and_ground_state": ["The learned potential PET-OMat, first guess at the structure, which DFT may not use (8 atoms): 8 s on 4 vCPUs (Intel Xeon).", "r²SCAN single point, 2 runs (8 atoms, spin-polarised): 26 s (72 k-points) and 57 s (400 k-points, light settings) on 4 vCPUs (AMD EPYC).", "r²SCAN relaxation, 6 runs (spin-polarised): from 12 s (8 atoms, 392 k-points, 5 steps) to 39 s (16 atoms, 400 k-points, 4 steps) on 16 vCPUs (AMD EPYC), summing to 2.6 min.", "r²SCAN single point, 5 runs (8 atoms, spin-polarised, light settings): from 17 s (448 k-points) to 26 s (400 k-points) on 4 vCPUs (AMD EPYC), summing to 1.7 min.", "r²SCAN single point, 17 runs (spin-polarised): from 7 s (16 atoms, 200 k-points, light settings) to 27 s (16 atoms, 400 k-points) on 16 vCPUs (AMD EPYC), summing to 4.0 min.", "r²SCAN single point with band energies (16 atoms, 400 k-points, bands at 166 k-points, spin-polarised): 50 s on 16 vCPUs (AMD EPYC).", "r²SCAN single point with density of states (16 atoms, 108 k-points, 864-point k-mesh for the density of states, spin-polarised): 36 s on 16 vCPUs (AMD EPYC).", "r²SCAN+SOC single point with density of states (16 atoms, 108 k-points, 864-point k-mesh for the density of states): 1.7 min on 16 vCPUs (AMD EPYC).", "Together these used 2.8 vCPU-hours."]}}